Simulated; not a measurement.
{"formula": "C18H26N4O12Zn", "space_group": "P-1", "property": "band gap", "method": {"name": "HSE06, without phonons or spin–orbit coupling, but for the values that name the coupling", "program": "dft"}, "notes": ["Coordinates of k are in the reciprocal axes of the conventional cell."], "values": {"band_gap_eV": 4.46, "gap_type": "direct", "valence_top_at": "zone-boundary point k = (0.5, 0.5, 0)", "conduction_bottom_at": "zone-boundary point k = (0.5, 0.5, 0)", "least_direct_gap_eV": 4.46, "band_gap_with_spin_orbit_eV": 4.46}, "structure": {"cell": {"a": 6.577, "b": 8.204, "c": 10.206, "alpha": 78.91, "beta": 80.72, "gamma": 72}, "sites": [["N", "2i", 0.1717, 0.8733, 0.567], ["N", "2i", 0.288, 0.8209, 0.0326], ["H", "2i", 0.0607, 0.4959, 0.6881], ["H", "2i", 0.0676, 0.6914, 0.4939], ["H", "2i", 0.0968, 0.8503, 0.6635], ["H", "2i", 0.1561, 0.8467, 0.3704], ["H", "2i", 0.1392, 0.4768, 0.9383], ["H", "2i", 0.1766, 0.2967, 0.7231], ["H", "2i", 0.1913, 0.674, 0.2049], ["H", "2i", 0.2476, 0.0894, 0.6052], ["H", "2i", 0.2565, 0.0738, 0.4335], ["H", "2i", 0.3326, 0.7941, 0.5664], ["H", "2i", 0.3321, 0.3362, 0.3634], ["H", "2i", 0.3354, 0.3707, 0.5086], ["H", "2i", 0.4383, 0.5189, 0.7656], ["Zn", "1a", 0, 0, 0], ["C", "2i", 0.0632, 0.8271, 0.4679], ["C", "2i", 0.1613, 0.2413, 0.1638], ["C", "2i", 0.1666, 0.0594, 0.5323], ["C", "2i", 0.301, 0.3926, 0.9481], ["C", "2i", 0.3276, 0.6905, 0.1338], ["C", "2i", 0.3422, 0.2584, 0.056], ["C", "2i", 0.3869, 0.0033, 0.8314], ["C", "2i", 0.4478, 0.8482, 0.9393], ["C", "2i", 0.4662, 0.4186, 0.8519], ["O", "2i", 0.0342, 0.1603, 0.1498], ["O", "2i", 0.1385, 0.3252, 0.259], ["O", "2i", 0.1513, 0.394, 0.6496], ["O", "2i", 0.1911, 0.0977, 0.8429], ["O", "2i", 0.4261, 0.3481, 0.4237], ["O", "2i", 0.4736, 0.9699, 0.2598]], "relaxed_in": "r²SCAN+rVV10", "starting_structure": "a measured one from the Crystallography Open Database"}, "ground_state": {"method": "r²SCAN+rVV10", "program": "dft", "energy_above_hull_meV_per_atom": 141, "band_gap_eV": 3.12, "magnetic_order": "none"}, "notes_on_the_results": {"notes": ["The valence bands are as high at the zone-boundary point k = (0.5, 0.5, 0.5), to within 0.01 eV.", "Spin–orbit coupling doesn't change the gap in r²SCAN on this structure, and so is taken not to change HSE06's."], "on_the_method": {"known_error": "In our tests on crystals other than halides to which it gave 4 to 6 eV, HSE06 missed 14 measured band gaps by 0.4 eV on average, nearly always too narrow, and 28 edges of absorption by as much, either way."}}, "run_times": {"this_property": ["HSE06 single point with band energies (61 atoms, 12 k-points, bands at 8 k-points): 43 s on 16 vCPUs (AMD EPYC).", "r²SCAN single point, 2 runs (61 atoms): 8 s (18 k-points) and 22 s (90 k-points) on 16 vCPUs (AMD EPYC).", "r²SCAN single point with band energies, 3 runs (61 atoms, 18 k-points): from 14 s (bands at 15 k-points) to 26 s (bands at 88 k-points) on 16 vCPUs (AMD EPYC), summing to 58 s.", "r²SCAN+SOC single point with band energies (61 atoms, 18 k-points, with a search for the band edges over many further k-points): 27 s on 16 vCPUs (AMD EPYC).", "Together these used 42 vCPU-minutes.", "Of these, the runs added for a study of the band edges with spin–orbit coupling (methods run: r²SCAN, r²SCAN+SOC) used 31 vCPU-minutes.", "A calculation may also rest on runs that weren't added for it."]}}